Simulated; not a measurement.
{"formula": "Ag6ZnIn", "space_group": "R-3", "property": "optical response and colour of a metal", "method": {"name": "r²SCAN", "program": "dft", "known_error": "In our tests on 21 metals, its reflectance near 633 nm missed the measured one by 4 percentage points in the median, but by 19 to 28 in copper, TiN and AuAl₂, and in an earlier test by 38 in VN."}, "notes": ["The spectrum is that of independent particles, without local fields or spin–orbit coupling. The free electrons' damping isn't calculated, but taken as 0.1 eV. The transitions between bands are smeared by 0.1 eV, and their lifetimes, which would smooth peaks and dips, are left out.", "A reflectance is a flat surface's at normal incidence, and the colour is that of its mirror reflection in daylight. They and ε are means over polarisations. The film is free-standing and has that mean ε, and the sunlight is AM1.5G. The sphere is far smaller than the wavelength, and a value for a range is a mean over photon energy.", "r²SCAN puts the filled d bands of Ag too high, so any transitions from them begin too low, in a true metal by some tenths of an eV.", "The lowest plasmon is taken as the first energy at which ε₁ rises through zero with an ε₂ under 2, or under 5 if that zero is sharp. The strongest peak of energy loss can lie far higher."], "caution": "The crystal's structure or ground state is in some doubt; see the notes after the results.", "structure": {"cell": {"a": 7.167, "c": 9.748}, "sites": [["Ag", "18f", 0.0168, 0.2535, 0.7382], ["Zn", "3a", 0, 0, 0], ["In", "3b", 0, 0, 0.5]], "relaxed_in": "r²SCAN", "starting_structure": "a calculated one from the Alexandria database"}, "values": {"unscreened_plasma_energy_of_free_electrons_eV": 7.77, "least_unscreened_plasma_energy_over_polarisations_eV": 7.17, "polarisation_of_plasmon_and_onset": "across c", "lowest_plasmon_eV": 7.23, "interband_onset_eV": null, "reflectance_percent": {"450 nm": 78, "550 nm": 77, "633 nm": 80, "650 nm": 81}, "permittivity_at_633_nm": {"ε1": -19, "ε2": 13}, "interband_ε2": {"0.5 eV": 58, "0.75 eV": 26, "1 eV": 15, "1.25 eV": 18, "1.5 eV": 21, "2 eV": 12, "3 eV": 4.1, "5 eV": 3.0}, "plasmonic_quality_−ε1/ε2_at_633_nm": 1.5, "colour_CIELAB": {"L*": 91, "a*": 1, "b*": 0, "C*": 1}, "sunlight_absorbed_by_an_opaque_piece_percent": 18, "daylight_through_a_10_nm_film_percent": 27, "width_of_hyperbolic_range_eV": 0.0, "absorption_of_a_small_sphere_in_water_um2_per_um3": {"400 to 700 nm": 14, "700 to 1350 nm": 2.6}, "mean_interband_ε2_from_800_to_2500_nm": 23}, "ground_state": {"method": "r²SCAN", "program": "dft", "energy_above_hull_meV_per_atom": 103, "magnetic_order": "none"}, "notes_on_the_results": {"notes": ["The free electrons' plasma energy is 7.77 eV (8.1 across c and 7.2 along c). The plasmon is given for light polarised across c, where the crystal conducts best. With the transitions between bands, the lowest plasmon lies at 7.23 eV, where that polarisation's ε₁ rises through zero and ε₂, with the free electrons' part, is 2.0. By axis, the lowest plasmons are: 7.23 eV across c and 7.55 eV along c.", "Up to 8 eV, the mean ε₂ of the transitions between bands has a local peak of 21 at 1.5 eV. For light polarised across c, the ε₂ of the transitions between bands is already over 1 at 0.3 eV, the lowest energy that is looked at, so no onset is given. A clear window, in which it stays under 1 just above the plasmon, is looked for only where the plasmon lies under 5 eV.", "At 633 nm, depending on the polarisation, it reflects 81% across c and 77% along c, a contrast of 5 points by the unrounded values.", "Between 0.5 and 5 eV, a small sphere of it in water absorbs with its most prominent peak at 3.86 eV, where its cross-section for each volume is 128 μm² per μm³ and ε is −3.2 + 3.0i for the polarisation that absorbs most. The sphere's plasmon needs ε₁ near −3.5 and a small ε₂.", "From 7.24 eV to 7.55 eV, ε₁ is negative for one polarisation and positive for another. But to count as hyperbolic it has to be larger in size than ε₂ in both, and no such range is 0.05 eV wide. Within that stretch it comes nearest at 7.38 eV, where ε is 0.12 + 2.0i across c and −0.11 + 1.8i along c.", "The remaining notes are on the crystal's structure and ground state.", "Started from a learned potential's guess instead, DFT relaxes the crystal into another form, with space group R-3 and 18.28 Å³ per atom, which is 27 meV per atom lower.", "Another structure of this formula, one from Alexandria in space group Cmmm, lies 81 meV per atom below the crystal."]}, "run_times": {"this_property": ["r²SCAN single point with independent-particle optics (8 atoms, 432 k-points, 115 bands, k·p interpolation between the k-points): 2.6 min on 4 vCPUs (Intel Xeon)."]}}